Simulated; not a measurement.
{"formula": "Rh6CuZn5", "space_group": "Immm", "property": "Bader charges", "method": {"name": "r²SCAN, with Bader's analysis of the density", "program": "our DFT code", "known_error": "In our tests on over 100 crystals, our DFT code's and VASP's mean charges of an element differed by 0.01 e in the median, and by about 0.3 e at most, in perchlorates, where our DFT code's match a calculation with all the electrons."}, "notes": ["A Bader charge is not an oxidation state: in a salt it's usually smaller, and in an alloy it also counts how the atoms share the space.", "Our own script averages the atoms' charges, and gives any maximum of the density on a bond between two like atoms of a non-metal or metalloid to those atoms.", "Electrons between the atoms, as in an electride, count as an atom's unless the density has a maximum there."], "values": {"mean_charges_e": {"Rh": -0.43, "Cu": 0.22, "Zn": 0.47}, "mean_basin_volumes_Å3": {"Rh": 16.0, "Cu": 10.6, "Zn": 10.4}}, "structure": {"cell": {"a": 4.214, "b": 5.953, "c": 12.639}, "sites": [["Rh", "4g", 0, 0.2484, 0], ["Rh", "8l", 0, 0.2507, 0.3339], ["Cu", "2b", 0, 0.5, 0.5], ["Zn", "2c", 0.5, 0.5, 0], ["Zn", "4i", 0, 0, 0.166], ["Zn", "4j", 0.5, 0, 0.3333]], "relaxed_in": "r²SCAN", "starting_structure": "a calculated one from the Alexandria database"}, "ground_state": {"method": "r²SCAN", "program": "our DFT code", "energy_above_hull_meV_per_atom": 30, "magnetic_order": "none"}, "run_times": {"this_property": ["Our DFT code, r²SCAN single point with Bader charges (12 atoms, 540 k-points): 60 s on 4 vCPUs (Intel Xeon)."]}}